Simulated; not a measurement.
{"formula": "Sr2BiAuO6", "space_group": "C2/m", "property": "relaxed structure and formation energy", "method": {"name": "r²SCAN", "program": "dft", "known_error": "On oxides and halides in our tests, it missed measured formation enthalpies by 0.07 eV per atom and volumes by 1% on average. Its competing phases and elements may have used any of our builds. Put on one zero, their energies agreed within 0.13 meV per atom in nine of ten, but about one magnetic run in fifty ended in another state."}, "notes": ["A learned potential took the relaxation's first steps, and DFT finished it. No distortion of lower symmetry was looked for, except any that an order of spins or orbitals brings, so the crystal may be unstable against one.", "The values with spin–orbit coupling rest on a further run, with no atom moved. All the others leave it out. In our tests on four compounds of Pb, formation energies lay 0.12 eV per atom below measured enthalpies on average without the coupling, and 0.03 below with it.", "The hull is built from a list of measured and predicted phases of these elements, in the same method. Most of those were relaxed by a learned potential and then loosely by DFT, which in a few left the potential's cell as it was.", "In our tests the cohesive energies of 22 transition metals missed by 0.4 eV per atom on average, and a compound carries its elements' errors in proportion.", "Without spin–orbit coupling, which lowers free atoms of Tl, Pb, Bi and Po, the cohesive energy is too high.", "A label such as O1 counts that element's sites, in the structure's order.", "The formation energy is relative to fcc Sr (ferromagnetic in r²SCAN, unlike the real metal; the moments lower that metal by about 8 meV per Sr atom), rhombohedral Bi, fcc Au and O₂ molecules.", "Our list of phases has no other structure of this formula, so none was compared.", "In our tests on compounds of Rh, Ir, Pd, Pt or Au with oxygen or a halogen, the gap in r²SCAN was typically 30 to 50% narrower than HSE06's, which may itself be too wide."], "values": {"formation_energy_eV_per_atom": -1.74, "energy_above_hull_meV_per_atom": 38, "cohesive_energy_eV_per_atom": 4.37, "band_gap_eV": 1.88, "gap_is_direct": false, "least_direct_gap_eV": 1.93, "density_g_per_cm3": 7.43, "volume_Å3_per_atom": 15.13, "magnetic_order": "none", "formation_energy_with_spin_orbit_eV_per_atom": -1.705, "band_gap_with_spin_orbit_eV": 1.86, "least_direct_gap_with_spin_orbit_eV": 1.94, "dimensions_of_bonding": 3, "is_polar": false, "nearest_neighbours_Å": {"Au–O": 1.99, "Bi–O": 2.04, "Sr–O": 2.45}, "neighbours": {"Sr": "8 O (5 at 2.45 to 2.57 and 3 at 2.91 to 2.95 Å)", "Bi": "6 O (2 at 2.04 and 4 at 2.16 Å) [BiO₆ octahedron, angles 80 to 100°]", "Au": "4 O at 1.99 Å [AuO₄ square, angles 85 to 95°]", "O1": "1 Bi at 2.04 Å and 4 Sr (1 at 2.45, 2 at 2.91 and 1 at 2.95 Å)", "O2": "1 Au at 1.99 Å, 1 Bi at 2.16 Å (Au–O–Bi 133°) and 2 Sr at 2.55 and 2.57 Å"}, "shortest_distances_of_other_pairs_Å": {"Sr–Bi": 3.52, "Sr–Au": 3.56, "Sr–Sr": 3.6, "Bi–Au": 3.8}, "lowest_mixture_of_other_formulas": [{"formula": "Sr4Bi2O9", "space_group": "P2_1/c", "share_of_atoms": 0.375, "formation_energy_eV_per_atom": -2.206, "structure_is_by_analogy": true}, {"formula": "SrAu2O4", "space_group": "I4_1/a", "share_of_atoms": 0.35, "formation_energy_eV_per_atom": -1.245, "structure_is_from": "the Materials Project"}, {"formula": "Sr2Bi2O7", "space_group": "Imma", "share_of_atoms": 0.275, "formation_energy_eV_per_atom": -1.875, "structure_is_by_analogy": true}], "energy_above_that_mixture_meV_per_atom": 38}, "structure": {"cell": {"a": 11.363, "b": 5.587, "c": 5.153, "beta": 112.33}, "sites": [["Sr", "4i", 0.2609, 0, 0.7898], ["Bi", "2a", 0, 0, 0], ["Au", "2d", 0, 0.5, 0.5], ["O", "4i", 0.1846, 0, 0.2775], ["O", "8j", 0.0786, 0.2607, 0.8018]], "relaxed_in": "r²SCAN", "before_relaxation": {"source": "a calculated one from the Alexandria database", "space_group": "C2/m", "cell": {"a": 11.609, "b": 5.664, "c": 5.241, "beta": 113.08}, "sites": [["Sr", "4i", 0.2585, 0, 0.7894], ["Bi", "2a", 0, 0, 0], ["Au", "2d", 0, 0.5, 0.5], ["O", "4i", 0.1862, 0, 0.2816], ["O", "8j", 0.0803, 0.2608, 0.8047]]}}, "notes_on_the_results": {"notes": ["Through its 8 O, Sr shares faces with 2 Sr and 1 Bi, edges with 2 Sr, 2 Bi and 1 Au, and corners with 4 Sr, 1 Bi and 2 Au. Through its 6 O, Bi shares faces with 2 Sr, edges with 4 Sr, and corners with 2 Sr and 4 Au. Through its 4 O, Au shares edges with 2 Sr, and corners with 4 Sr and 4 Bi.", "No moments survive from a start with parallel spins.", "The band gap is indirect, from the zone-boundary point k = (0.5, 0.5, −0.5) to Γ. The least direct gap lies at a point near k = (0, 0.46, 0.5). Here k is in the reciprocal axes of the conventional cell."]}, "run_times": {"relaxation_and_ground_state": ["The learned potential PET-MAD, first guess at the structure, which DFT may not use (10 atoms): 21 s on 4 vCPUs (AMD EPYC).", "r²SCAN single point, 3 runs (10 atoms): from 8 s (48 k-points) to 15 s (245 k-points) on 4 vCPUs (AMD EPYC), summing to 34 s.", "r²SCAN relaxation (10 atoms, 60 k-points, 6 steps): 15 s on 4 vCPUs (AMD EPYC).", "r²SCAN single point with band energies, 2 runs (10 atoms, 60 k-points): 12 s (bands at 35 k-points) and 17 s (bands at 113 k-points) on 4 vCPUs (AMD EPYC).", "r²SCAN+SOC single point with band energies (10 atoms, 48 k-points, bands at 13 k-points): 7 s on 16 vCPUs (AMD EPYC).", "Together these used 8.5 vCPU-minutes."]}}